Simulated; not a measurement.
{"formula": "ZrMn11B", "space_group": "P1", "property": "altermagnetism and spin splitting", "method": {"name": "r²SCAN", "program": "dft", "known_error": "Its classing of a given order agreed with a second analysis for all 137 antiferromagnets in our tests, so it is as sure as the calculated order and structure."}, "notes": ["These values belong to the calculated collinear order, which may well not be the real one, and another order would have others.", "The remaining notes are on the crystal's structure and ground state.", "r²SCAN can give a metal moments that are too large, or that the real one lacks, and can choose the wrong order.", "r²SCAN's large moments on Mn made several metals' volumes over 5% too large in our tests."], "caution": "The crystal's structure or ground state is in some doubt; see the notes after the results.", "structure": {"cell": {"a": 4.857, "b": 6.411, "c": 6.605, "alpha": 84.44, "beta": 68.72, "gamma": 71.42}, "sites": [["Zr", "1a", 0, 0, 0], ["Mn", "1a", 0.0211, 0.3697, 0.6631], ["Mn", "1a", 0.0213, 0.9973, 0.5163], ["Mn", "1a", 0.03, 0.4978, 0.0215], ["Mn", "1a", 0.3281, 0.2029, 0.2101], ["Mn", "1a", 0.3548, 0.6352, 0.6476], ["Mn", "1a", 0.4976, 0.0004, 0.5248], ["Mn", "1a", 0.5051, 0.7609, 0.2151], ["Mn", "1a", 0.5471, 0.2334, 0.7895], ["Mn", "1a", 0.6721, 0.3408, 0.3541], ["Mn", "1a", 0.6962, 0.7722, 0.8089], ["Mn", "1a", 0.9998, 0.6517, 0.3681], ["B", "1a", 0.5667, 0.4569, 0.0276]], "relaxed_in": "r²SCAN", "starting_structure": "a calculated one from the Alexandria database"}, "values": {"is_altermagnet": false, "largest_spin_moment_within_a_sphere_μB": 3.56}, "ground_state": {"method": "r²SCAN", "program": "dft", "energy_above_hull_meV_per_atom": 152, "magnetic_order": "antiferromagnetic"}, "notes_on_the_results": {"notes": ["In the calculated order, spins are opposed in all of the Mn2–Mn6 pairs at 2.34 Å and in all of the Mn2–Mn8 pairs at 2.48 Å. An element's sites are numbered as they come in the structure. The real crystal's pattern can be another.", "It isn't an altermagnet, since a translation takes one spin's atoms to the other's, which makes the two spins' bands the same at every k-point. None of the orders that were searched is one.", "The remaining notes are on the crystal's structure and ground state.", "The crystal's relaxation began in space group C2/m with 13 atoms in the primitive cell, and didn't keep that symmetry.", "A non-collinear magnetic order, of which none was calculated, is likely to be lower.", "Against the structure on which the magnetic orders were first compared, the lowest one's relaxation strains the crystal by up to 2.1% and shifts atoms by up to 0.32 Å."]}}